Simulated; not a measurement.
{"formula": "Ca2YAu3", "space_group": "Cmmm", "property": "optical response and colour of a metal", "method": {"name": "r²SCAN", "program": "dft", "known_error": "In our tests on 21 metals, its reflectance near 633 nm missed the measured one by 4 percentage points in the median, but by 19 to 28 in copper, TiN and AuAl₂, and in an earlier test by 38 in VN."}, "notes": ["The spectrum is that of independent particles, without local fields or spin–orbit coupling. The free electrons' damping isn't calculated, but taken as 0.1 eV. The transitions between bands are smeared by 0.1 eV, and their lifetimes, which would smooth peaks and dips, are left out.", "A reflectance is a flat surface's at normal incidence, and the colour is that of its mirror reflection in daylight. They and ε are means over polarisations. The film is free-standing and has that mean ε, and the sunlight is AM1.5G. The sphere is far smaller than the wavelength, and a value for a range is a mean over photon energy. The dip is the lowest clear local minimum from 390 to 750 nm, and its place is only rough.", "r²SCAN puts the filled d bands of Au too high, so any transitions from them begin too low, in a true metal by some tenths of an eV.", "The lowest plasmon is taken as the first energy at which ε₁ rises through zero with an ε₂ under 2, or under 5 if that zero is sharp. The strongest peak of energy loss can lie far higher. Over 8 eV ε₁ often grazes zero, so the plasmon can be many eV wide, and another zero could have counted. Its energy hasn't been tested against measurement."], "values": {"unscreened_plasma_energy_of_free_electrons_eV": 5.43, "least_unscreened_plasma_energy_over_polarisations_eV": 4.46, "polarisation_of_plasmon_and_onset": "along c", "lowest_plasmon_eV": 11.07, "interband_onset_eV": null, "reflectance_percent": {"450 nm": 37, "550 nm": 47, "633 nm": 72, "650 nm": 73}, "permittivity_at_633_nm": {"ε1": -7.3, "ε2": 4.4}, "dip_in_reflectance": {"wavelength_nm": 500, "reflectance_percent": 27}, "interband_ε2": {"0.5 eV": 75, "0.75 eV": 36, "1 eV": 15, "1.25 eV": 8.1, "1.5 eV": 5.9, "2 eV": 3.6, "3 eV": 6.8, "5 eV": 5.8}, "plasmonic_quality_−ε1/ε2_at_633_nm": 1.7, "colour_CIELAB": {"L*": 75, "a*": 21, "b*": 17, "C*": 27}, "sunlight_absorbed_by_an_opaque_piece_percent": 32, "daylight_through_a_10_nm_film_percent": 64, "width_of_hyperbolic_range_eV": 0.0, "absorption_of_a_small_sphere_in_water_um2_per_um3": {"400 to 700 nm": 37, "700 to 1350 nm": 4.6}, "mean_interband_ε2_from_800_to_2500_nm": 24}, "structure": {"cell": {"a": 5.075, "b": 15.42, "c": 3.57}, "sites": [["Ca", "4i", 0, 0.3311, 0], ["Y", "2a", 0, 0, 0], ["Au", "2c", 0.5, 0, 0.5], ["Au", "4j", 0, 0.1569, 0.5]], "relaxed_in": "r²SCAN", "starting_structure": "a calculated one from the Alexandria database"}, "ground_state": {"method": "r²SCAN", "program": "dft", "energy_above_hull_meV_per_atom": 29, "magnetic_order": "none"}, "notes_on_the_results": {"notes": ["The free electrons' plasma energy is 5.43 eV (5.7 along a, 4.5 along b and 6.0 along c). The plasmon is given for light polarised along c, where the crystal conducts best. That polarisation's ε₁ first rises through zero at 2.39 eV, but with an ε₂ of 4.1 that is too damped to count as a plasmon. With such a loss a zero counts only if its width is under a fifth of its energy, and this one's width is 0.55 eV. The lowest zero that is sharp, or has little loss, is the plasmon at 11.07 eV. By axis, the lowest plasmons are: 2.40 eV along a, none under 8 eV (a zero at 2.47 eV is too damped) along b and none under 8 eV (a zero at 2.39 eV is too damped) along c.", "Up to 8 eV, the mean ε₂ of the transitions between bands has local peaks of 8.1 at 2.8 eV, 6.0 at 5.1 eV and 5.3 at 7.2 eV. For light polarised along c, the ε₂ of the transitions between bands is already over 1 at 0.3 eV, the lowest energy that is looked at, so no onset is given. A clear window, in which it stays under 1 just above the plasmon, is looked for only where the plasmon lies under 5 eV.", "At 633 nm, depending on the polarisation, it reflects 70% along a, 75% along b and 71% along c, a contrast of 4 points by the unrounded values.", "Between 0.5 and 5 eV, a small sphere of it in water absorbs with its most prominent peak at 2.19 eV, where its cross-section for each volume is 65 μm² per μm³ and ε is −3.2 + 3.3i for the polarisation that absorbs most. The sphere's plasmon needs ε₁ near −3.5 and a small ε₂.", "From 6.09 eV to 6.73 eV, ε₁ is negative for one polarisation and positive for another, and that is the widest of several such stretches. But to count as hyperbolic it has to be larger in size than ε₂ in both, and no such range is 0.05 eV wide. Within that stretch it comes nearest at 6.57 eV, where ε is 0.37 + 4.2i along a, 0.38 + 4.3i along b and −0.34 + 3.9i along c."]}, "run_times": {"this_property": ["r²SCAN single point with independent-particle optics (6 atoms, 432 k-points, 216-point k-mesh for the optics, 101 bands, k·p interpolation between the k-points): 63 s on 4 vCPUs (AMD EPYC)."]}}